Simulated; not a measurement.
{"formula": "B4C", "space_group": "Cm", "property": "an insulator's gap by self-consistent GW, the same whatever the starting functional", "method": {"name": "QSGW, starting from the crystal as relaxed in r²SCAN", "program": "VASP 6.6.1; our DFT code", "as_run": ["QSGW, by VASP on top of our DFT code's G₀W₀, on the structure that r²SCAN relaxed in our DFT code, without spin–orbit coupling or phonons. Starting from HSE06, the levels and orbitals are iterated in both G and the screening."], "by_quantity": ["band gap, least direct gap: QSGW"], "in_general": "Quasiparticle self-consistent GW iterates the levels and orbitals until they reproduce themselves, so it doesn't depend on the starting functional. Its screening lacks the attraction between electrons and holes and is too weak, so its gaps were 0.55 eV wider than measured ones on average over 154 crystals (Großmann and colleagues, 2025). Spin–orbit coupling and phonons, which both narrow gaps, are left out. Our DFT code calculates the first step and VASP the further cycles. Our own scripts extrapolate the first step in plane waves and k-points, add the cycles' change, corrected for their coarse mesh, and interpolate onto denser bands.", "caveats": ["Real boron carbide has mostly B₁₁C icosahedra and C–B–C chains, and is rhombohedral because the C takes different places in different icosahedra. In this ordered monoclinic model it always takes the same."]}, "notes": ["QSGW, by VASP on top of our DFT code's G₀W₀, on the structure that r²SCAN relaxed in our DFT code, without spin–orbit coupling or phonons. Starting from HSE06, the levels and orbitals are iterated in both G and the screening."], "structure": {"cell": {"a": 8.753, "b": 5.594, "c": 5.045, "beta": 118.8}, "sites": [["B", "2a", 0, 0, 0], ["B", "2a", 0.1852, 0, 0.6568], ["B", "2a", 0.3834, 0, 0.6312], ["B", "2a", 0.6939, 0, 0.8083], ["B", "4b", 0.0249, 0.1625, 0.324], ["B", "4b", 0.1327, 0.2568, 0.1185], ["B", "4b", 0.2509, 0.2543, 0.5141], ["B", "4b", 0.3566, 0.161, 0.304], ["C", "2a", 0.1965, 0, 0.9944], ["C", "2a", 0.5729, 0, 0.9232], ["C", "2a", 0.8177, 0, 0.701]], "relaxed_in": "r²SCAN", "starting_structure": "a calculated one from the Materials Project"}, "values": {"band_gap_by_QSGW_in_eV": 4.35, "least_direct_gap_by_QSGW_in_eV": 4.69}, "notes_on_the_results": {"notes": ["Band gap by QSGW: 4.35 eV, indirect, from the zone-boundary point k = (1, 0, 0) to the zone-boundary point k = (0, 0, 0.5). The least direct gap is 4.69 eV, at the zone-boundary point k = (1, 0, 0). Here k is in the reciprocal axes of the conventional cell.", "Between the two edge states HSE06 gives a gap of 3.80 eV, one step of GW from it gives 4.22 and QSGW gives 4.35."], "on_the_method": {"caveats": ["The numerical error is about ±0.09 eV, its largest part from the cycles' basis."], "uncertainty_of_the_calculation": {"band gap": "0.09 eV"}}}, "run_times": {"this_calculation": ["Our DFT code, G₀W₀@HSE06 quasiparticle energies with their ground state (15 atoms, 32 k-points, 270 bands, 100 eV screening cutoff): 10 min on 4 vCPUs (Intel Xeon).", "Our DFT code, G₀W₀@HSE06 quasiparticle energies with their ground state (15 atoms, 4×4×4 k-mesh, 270 bands, 100 eV screening cutoff): 3.3 min on 16 vCPUs (AMD EPYC).", "Our DFT code, G₀W₀@r²SCAN quasiparticle energies with their ground state, 3 runs (15 atoms, 4 k-points): from 10 s (270 bands, 100 eV screening cutoff) to 1.9 min (1,054 bands, 260 eV screening cutoff) on 4 vCPUs (Intel Xeon), summing to 2.5 min.", "Our DFT code, G₀W₀@r²SCAN quasiparticle energies with their ground state (15 atoms, 4 k-points, 1,990 bands, 400 eV screening cutoff): 8.9 min on 16 vCPUs (Intel Xeon)."]}}